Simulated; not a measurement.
{"material": "amorphous Ti₀.₈Si₀.₂O₁.₇₁N₀.₁₉ on 4H-SiC", "family": "amorphous insulators on GaN and silicon carbide", "design": {"channel": "4H-SiC", "host": "Ti", "guest": "Si", "share": 0.2, "nitrogen": 0.1}, "what": "one periodic stack of amorphous Ti₀.₈Si₀.₂O₁.₇₁N₀.₁₉ and 4H-SiC(0001), with two interfaces", "formula": "Ti28C120H24N8O70Si127", "method": "Quenched from the melt with the learned potential PET-MAD, and partly relaxed in r²SCAN with the channel's inner planes held. The barriers use this stack's line-up, HSE06 edges for the channel, and dielectric-dependent PBE0 edges for the vibrating glass. The channel is two mirrored halves, whose backs are capped with hydrogen and face each other across a gap.", "check_against_measurements": {"summary": "Barriers for holes were compared with 18 photoemission values from three groups, mostly of simple oxides on GaN. A change of insulator within one group's values was 0.63 eV off, against 1.03 eV for predicting no change, but among the metal oxides alone it was hardly better than predicting no change. Barriers for electrons failed the same check (1.6 eV off, no better than no change), and oxynitrides, the interface's own dipole and the other properties are unchecked.", "properties": {"barrier for holes": {"bar": "missed, with an error in a change of 0.63 eV, where 0.5 was allowed and predicting no change gives 1.03", "least_change_taken_as_resolved": "0.65 eV"}}, "failed": {"barrier for electrons": "an error in a change of 1.63 eV, against a bar of 0.50 and 1.60 for predicting no change"}}, "known_limit": "Against 12 measured cases on GaN and SiC, ten of this method's conduction edges were within about 0.8 eV, as often high as low. MgO's was about 3 eV too low, and that of an oxide of Al and Ti 1.5 eV too high. So a change in the barrier for electrons between insulators was no better than predicting none.", "caveats": ["By our own rule, a cell is partly crystallised if its cations' strongest Bragg peak is over half a perfect crystal's. Glassy ones have 0.15 to 0.4 of it, and some lie between.", "The hybrid's gaps of these glasses can miss those of real films by about 2 eV either way. Silica's is 9.9 eV against a measured 8.9 (Afanas'ev and Stesmans, 2000), and MgO's barriers on GaN are 2.3 eV for holes and 0.1 for electrons, against a measured 1.2 and 2.8 (Supardan and colleagues, 2019)."], "quench_ps": 13.8, "partly_crystallised": false, "strongest_bragg_peak_of_the_cations": 0.211, "barriers_ev": {"electrons": -0.025, "holes": 1.547}, "r2scan_gap_at_one_k_point_ev": 1.954, "largest_force_left_ev_angstrom": 0.103, "structure_from_learned_potential": {"lattice_angstrom": [[9.228, 5.328, 0.0], [-9.228, 5.328, 0.0], [0.0, 0.0, 44.22]], "sites_fractional": [["Si", 0.9951, 0.4948, 0.6202], ["Si", 0.1703, 0.8315, 0.6206], ["Si", 0.0042, 0.0025, 0.6197], ["Si", 0.1669, 0.3307, 0.6188], ["Si", 0.3347, 0.6657, 0.6202], ["Si", 0.3332, 0.1662, 0.6203], ["Si", 0.4991, 0.5024, 0.6196], ["Si", 0.6678, 0.8334, 0.6187], ["Si", 0.4998, 0.0007, 0.6194], ["Si", 0.663, 0.3307, 0.6207], ["Si", 0.8336, 0.6671, 0.6213], ["Si", 0.8301, 0.1648, 0.6198], ["C", 0.1654, 0.6626, 0.6064], ["C", 0.3336, 1.0, 0.6055], ["C", 0.1685, 0.166, 0.6043], ["C", 0.3323, 0.4998, 0.6054], ["C", 0.5003, 0.8337, 0.6054], ["C", 0.4992, 0.3343, 0.6063], ["C", 0.6681, 0.6671, 0.6055], ["C", 0.8349, 0.9999, 0.606], ["C", 0.6653, 0.1665, 0.6051], ["C", 0.8302, 0.499, 0.6063], ["C", 0.0018, 0.8327, 0.607], ["C", 0.9986, 0.3305, 0.6058], ["Si", 0.1664, 0.6657, 0.5633], ["Si", 0.3332, 0.0001, 0.563], ["Si", 0.1672, 0.1664, 0.5624], ["Si", 0.333, 0.5, 0.5628], ["Si", 0.4999, 0.8335, 0.5627], ["Si", 0.4998, 0.3334, 0.5632], ["Si", 0.6672, 0.6666, 0.5628], ["Si", 0.8337, 0.0002, 0.5629], ["Si", 0.6663, 0.1668, 0.5628], ["Si", 0.8324, 0.4999, 0.5633], ["Si", 0.0004, 0.8331, 0.5635], ["Si", 0.9996, 0.3328, 0.563], ["C", 0.1667, 0.5, 0.5487], ["C", 0.3333, 0.8333, 0.5487], ["C", 0.1667, 1.0, 0.5487], ["C", 0.3333, 0.3333, 0.5487], ["C", 0.5, 0.6667, 0.5487], ["C", 0.5, 0.1667, 0.5487], ["C", 0.6667, 0.5, 0.5487], ["C", 0.8333, 0.8333, 0.5487], ["C", 0.6667, 1.0, 0.5487], ["C", 0.8333, 0.3333, 0.5487], ["C", 0.0, 0.6667, 0.5487], ["C", 0.0, 0.1667, 0.5487], ["Si", 0.1667, 0.5, 0.5058], ["Si", 0.3333, 0.8333, 0.5058], ["Si", 0.1667, 1.0, 0.5058], ["Si", 0.3333, 0.3333, 0.5058], ["Si", 0.5, 0.6667, 0.5058], ["Si", 0.5, 0.1667, 0.5058], ["Si", 0.6667, 0.5, 0.5058], ["Si", 0.8333, 0.8333, 0.5058], ["Si", 0.6667, 1.0, 0.5058], ["Si", 0.8333, 0.3333, 0.5058], ["Si", 0.0, 0.6667, 0.5058], ["Si", 0.0, 0.1667, 0.5058], ["C", 0.1667, 0.6667, 0.4916], ["C", 0.3333, 0.0, 0.4916], ["C", 0.1667, 0.1667, 0.4916], ["C", 0.3333, 0.5, 0.4916], ["C", 0.5, 0.8333, 0.4916], ["C", 0.5, 0.3333, 0.4916], ["C", 0.6667, 0.6667, 0.4916], ["C", 0.8333, 0.0, 0.4916], ["C", 0.6667, 0.1667, 0.4916], ["C", 0.8333, 0.5, 0.4916], ["C", 0.0, 0.8333, 0.4916], ["C", 0.0, 0.3333, 0.4916], ["Si", 0.1667, 0.6667, 0.4489], ["Si", 0.3333, 0.0, 0.4489], ["Si", 0.1667, 0.1667, 0.4489], ["Si", 0.3333, 0.5, 0.4489], ["Si", 0.5, 0.8333, 0.4489], ["Si", 0.5, 0.3333, 0.4489], ["Si", 0.6667, 0.6667, 0.4489], ["Si", 0.8333, 0.0, 0.4489], ["Si", 0.6667, 0.1667, 0.4489], ["Si", 0.8333, 0.5, 0.4489], ["Si", 0.0, 0.8333, 0.4489], ["Si", 0.0, 0.3333, 0.4489], ["C", 1.0, 0.5, 0.4348], ["C", 0.1667, 0.8333, 0.4348], ["C", 0.0, 0.0, 0.4348], ["C", 0.1667, 0.3333, 0.4348], ["C", 0.3333, 0.6667, 0.4348], ["C", 0.3333, 0.1667, 0.4348], ["C", 0.5, 0.5, 0.4348], ["C", 0.6667, 0.8333, 0.4348], ["C", 0.5, 1.0, 0.4348], ["C", 0.6667, 0.3333, 0.4348], ["C", 0.8333, 0.6667, 0.4348], ["C", 0.8333, 0.1667, 0.4348], ["Si", 1.0, 0.5, 0.392], ["Si", 0.1667, 0.8333, 0.392], ["Si", 0.0, 0.0, 0.392], ["Si", 0.1667, 0.3333, 0.392], ["Si", 0.3333, 0.6667, 0.392], ["Si", 0.3333, 0.1667, 0.392], ["Si", 0.5, 0.5, 0.392], ["Si", 0.6667, 0.8333, 0.392], ["Si", 0.5, 1.0, 0.392], ["Si", 0.6667, 0.3333, 0.392], ["Si", 0.8333, 0.6667, 0.392], ["Si", 0.8333, 0.1667, 0.392], ["C", 0.1667, 0.6667, 0.3777], ["C", 0.3333, 0.0, 0.3777], ["C", 0.1667, 0.1667, 0.3777], ["C", 0.3333, 0.5, 0.3777], ["C", 0.5, 0.8333, 0.3777], ["C", 0.5, 0.3333, 0.3777], ["C", 0.6667, 0.6667, 0.3777], ["C", 0.8333, 0.0, 0.3777], ["C", 0.6667, 0.1667, 0.3777], ["C", 0.8333, 0.5, 0.3777], ["C", 0.0, 0.8333, 0.3777], ["C", 0.0, 0.3333, 0.3777], ["H", 0.1667, 0.6667, 0.3535], ["H", 0.3333, 0.0, 0.3535], ["H", 0.1667, 0.1667, 0.3535], ["H", 0.3333, 0.5, 0.3535], ["H", 0.5, 0.8333, 0.3535], ["H", 0.5, 0.3333, 0.3535], ["H", 0.6667, 0.6667, 0.3535], ["H", 0.8333, 0.0, 0.3535], ["H", 0.6667, 0.1667, 0.3535], ["H", 0.8333, 0.5, 0.3535], ["H", 0.0, 0.8333, 0.3535], ["H", 0.0, 0.3333, 0.3535], ["Si", 0.9983, 0.5015, 0.0024], ["Si", 0.1713, 0.8394, 0.9966], ["Si", 0.9979, 0.0056, 0.9973], ["Si", 0.1635, 0.3325, 0.0018], ["Si", 0.3243, 0.6599, 0.9972], ["Si", 0.3298, 0.1704, 0.9994], ["Si", 0.5003, 0.5043, 0.0007], ["Si", 0.6704, 0.8348, 0.9996], ["Si", 0.5062, 0.0091, 0.998], ["Si", 0.6649, 0.3351, 0.0019], ["Si", 0.8332, 0.6658, 0.0002], ["Si", 0.8326, 0.1724, 0.0026], ["C", 0.1674, 0.6718, 0.0135], ["C", 0.3361, 0.0042, 0.0122], ["C", 0.1632, 0.1664, 0.0144], ["C", 0.332, 0.5011, 0.014], ["C", 0.4974, 0.8324, 0.0099], ["C", 0.4977, 0.336, 0.014], ["C", 0.6682, 0.6693, 0.0148], ["C", 0.8319, 0.0021, 0.0141], ["C", 0.665, 0.1688, 0.0162], ["C", 0.8323, 0.5014, 0.015], ["C", 0.0016, 0.8369, 0.0115], ["C", 0.0004, 0.3358, 0.0162], ["Si", 0.1675, 0.6685, 0.0565], ["Si", 0.3338, 0.0006, 0.056], ["Si", 0.1656, 0.1661, 0.0569], ["Si", 0.3331, 0.5005, 0.0569], ["Si", 0.4991, 0.833, 0.0556], ["Si", 0.4992, 0.3335, 0.057], ["Si", 0.6672, 0.6674, 0.0572], ["Si", 0.8333, 1.0, 0.0569], ["Si", 0.6658, 0.1666, 0.0578], ["Si", 0.8332, 0.5003, 0.0575], ["Si", 0.0009, 0.8343, 0.0558], ["Si", 0.0001, 0.3336, 0.058], ["C", 0.1667, 0.5, 0.0711], ["C", 0.3333, 0.8333, 0.0711], ["C", 0.1667, 1.0, 0.0711], ["C", 0.3333, 0.3333, 0.0711], ["C", 0.5, 0.6667, 0.0711], ["C", 0.5, 0.1667, 0.0711], ["C", 0.6667, 0.5, 0.0711], ["C", 0.8333, 0.8333, 0.0711], ["C", 0.6667, 1.0, 0.0711], ["C", 0.8333, 0.3333, 0.0711], ["C", 0.0, 0.6667, 0.0711], ["C", 0.0, 0.1667, 0.0711], ["Si", 0.1667, 0.5, 0.1139], ["Si", 0.3333, 0.8333, 0.1139], ["Si", 0.1667, 1.0, 0.1139], ["Si", 0.3333, 0.3333, 0.1139], ["Si", 0.5, 0.6667, 0.1139], ["Si", 0.5, 0.1667, 0.1139], ["Si", 0.6667, 0.5, 0.1139], ["Si", 0.8333, 0.8333, 0.1139], ["Si", 0.6667, 1.0, 0.1139], ["Si", 0.8333, 0.3333, 0.1139], ["Si", 0.0, 0.6667, 0.1139], ["Si", 0.0, 0.1667, 0.1139], ["C", 0.1667, 0.6667, 0.1281], ["C", 0.3333, 0.0, 0.1281], ["C", 0.1667, 0.1667, 0.1281], ["C", 0.3333, 0.5, 0.1281], ["C", 0.5, 0.8333, 0.1281], ["C", 0.5, 0.3333, 0.1281], ["C", 0.6667, 0.6667, 0.1281], ["C", 0.8333, 0.0, 0.1281], ["C", 0.6667, 0.1667, 0.1281], ["C", 0.8333, 0.5, 0.1281], ["C", 0.0, 0.8333, 0.1281], ["C", 0.0, 0.3333, 0.1281], ["Si", 0.1667, 0.6667, 0.1708], ["Si", 0.3333, 0.0, 0.1708], ["Si", 0.1667, 0.1667, 0.1708], ["Si", 0.3333, 0.5, 0.1708], ["Si", 0.5, 0.8333, 0.1708], ["Si", 0.5, 0.3333, 0.1708], ["Si", 0.6667, 0.6667, 0.1708], ["Si", 0.8333, 0.0, 0.1708], ["Si", 0.6667, 0.1667, 0.1708], ["Si", 0.8333, 0.5, 0.1708], ["Si", 0.0, 0.8333, 0.1708], ["Si", 0.0, 0.3333, 0.1708], ["C", 1.0, 0.5, 0.1849], ["C", 0.1667, 0.8333, 0.1849], ["C", 0.0, 0.0, 0.1849], ["C", 0.1667, 0.3333, 0.1849], ["C", 0.3333, 0.6667, 0.1849], ["C", 0.3333, 0.1667, 0.1849], ["C", 0.5, 0.5, 0.1849], ["C", 0.6667, 0.8333, 0.1849], ["C", 0.5, 1.0, 0.1849], ["C", 0.6667, 0.3333, 0.1849], ["C", 0.8333, 0.6667, 0.1849], ["C", 0.8333, 0.1667, 0.1849], ["Si", 1.0, 0.5, 0.2278], ["Si", 0.1667, 0.8333, 0.2278], ["Si", 0.0, 0.0, 0.2278], ["Si", 0.1667, 0.3333, 0.2278], ["Si", 0.3333, 0.6667, 0.2278], ["Si", 0.3333, 0.1667, 0.2278], ["Si", 0.5, 0.5, 0.2278], ["Si", 0.6667, 0.8333, 0.2278], ["Si", 0.5, 1.0, 0.2278], ["Si", 0.6667, 0.3333, 0.2278], ["Si", 0.8333, 0.6667, 0.2278], ["Si", 0.8333, 0.1667, 0.2278], ["C", 0.1667, 0.6667, 0.242], ["C", 0.3333, 0.0, 0.242], ["C", 0.1667, 0.1667, 0.242], ["C", 0.3333, 0.5, 0.242], ["C", 0.5, 0.8333, 0.242], ["C", 0.5, 0.3333, 0.242], ["C", 0.6667, 0.6667, 0.242], ["C", 0.8333, 0.0, 0.242], ["C", 0.6667, 0.1667, 0.242], ["C", 0.8333, 0.5, 0.242], ["C", 0.0, 0.8333, 0.242], ["C", 0.0, 0.3333, 0.242], ["H", 0.1667, 0.6667, 0.2662], ["H", 0.3333, 0.0, 0.2662], ["H", 0.1667, 0.1667, 0.2662], ["H", 0.3333, 0.5, 0.2662], ["H", 0.5, 0.8333, 0.2662], ["H", 0.5, 0.3333, 0.2662], ["H", 0.6667, 0.6667, 0.2662], ["H", 0.8333, 0.0, 0.2662], ["H", 0.6667, 0.1667, 0.2662], ["H", 0.8333, 0.5, 0.2662], ["H", 0.0, 0.8333, 0.2662], ["H", 0.0, 0.3333, 0.2662], ["O", 0.355, 0.6771, 0.6574], ["Ti", 0.4002, 0.9586, 0.8628], ["O", 0.8111, 0.1569, 0.6565], ["Ti", 0.4763, 0.1611, 0.6863], ["O", 0.6709, 0.3915, 0.8296], ["Ti", 0.4973, 0.8042, 0.7918], ["O", 0.0612, 0.1922, 0.8879], ["O", 0.9498, 0.7947, 0.713], ["O", 0.1523, 0.3389, 0.9642], ["O", 0.7269, 0.1901, 0.8178], ["O", 0.5403, 0.1901, 0.7777], ["O", 0.4163, 0.4851, 0.7279], ["Ti", 0.6591, 0.1063, 0.7801], ["O", 0.7781, 0.914, 0.8579], ["O", 0.3717, 0.9873, 0.7088], ["O", 0.5966, 0.0517, 0.8723], ["Ti", 0.6943, 0.0273, 0.843], ["Ti", 0.5349, 0.6811, 0.6815], ["O", 0.6102, 0.5473, 0.9017], ["O", 0.8159, 0.5051, 0.7034], ["O", 0.2846, 0.6184, 0.9603], ["O", 0.2168, 0.6995, 0.7119], ["N", 0.9915, 0.0233, 0.9589], ["O", 0.7428, 0.6719, 0.8412], ["O", 0.3493, 0.6151, 0.8084], ["O", 0.66, 0.1699, 0.702], ["O", 0.0647, 0.4129, 0.9168], ["O", 0.2125, 0.3219, 0.814], ["Si", 0.0661, 0.7027, 0.8711], ["O", 0.9831, 0.0202, 0.7586], ["O", 0.5015, 0.5301, 0.656], ["N", 0.174, 0.8944, 0.7576], ["O", 0.0241, 0.3893, 0.8175], ["O", 0.8854, 0.2422, 0.8616], ["O", 0.3212, 0.3301, 0.9131], ["Ti", 0.3332, 0.6515, 0.8496], ["O", 0.159, 0.0073, 0.9152], ["O", 0.5147, 0.5245, 0.9638], ["O", 0.1917, 0.8238, 0.6569], ["Ti", 0.2933, 0.2979, 0.7352], ["O", 0.5685, 0.7214, 0.7648], ["Si", 0.8376, 0.9415, 0.9385], ["Ti", 0.3246, 0.8183, 0.6833], ["O", 0.9226, 0.804, 0.7994], ["O", 0.8166, 0.0247, 0.7097], ["O", 0.9691, 0.4722, 0.6565], ["O", 0.8132, 0.0486, 0.9176], ["Ti", 0.5934, 0.5836, 0.7508], ["O", 0.4978, 0.6694, 0.873], ["Ti", 0.8356, 0.36, 0.6857], ["Ti", 0.1258, 0.1627, 0.7874], ["Ti", 0.3756, 0.0776, 0.7526], ["O", 0.8187, 0.1883, 0.758], ["O", 0.0055, 0.494, 0.9658], ["Ti", 0.8581, 0.3993, 0.8323], ["O", 0.8925, 0.5255, 0.8008], ["O", 0.0205, 0.0784, 0.8263], ["O", 0.6653, 0.8338, 0.6564], ["Si", 0.1977, 0.8804, 0.9228], ["O", 0.8217, 0.1885, 0.9662], ["N", 0.1356, 0.3088, 0.7589], ["N", 0.4449, 0.9127, 0.7676], ["O", 0.7909, 0.6499, 0.7591], ["Ti", 0.4832, 0.28, 0.8184], ["N", 0.3252, 0.1665, 0.6598], ["O", 0.0776, 0.7264, 0.9079], ["N", 0.2404, 0.4601, 0.8645], ["O", 0.9417, 0.538, 0.8622], ["O", 0.6648, 0.325, 0.965], ["Ti", 0.9066, 0.2358, 0.903], ["O", 0.1716, 0.313, 0.6555], ["Ti", 0.1714, 0.4561, 0.7904], ["O", 0.6502, 0.3141, 0.6578], ["O", 0.6954, 0.8292, 0.9618], ["Ti", 0.0846, 0.2752, 0.8506], ["Si", 0.1694, 0.1701, 0.6704], ["O", 0.5412, 0.0447, 0.9612], ["Ti", 0.7642, 0.5863, 0.8019], ["N", 0.2977, 0.1873, 0.7713], ["Si", 0.1305, 0.4723, 0.9494], ["Ti", 0.9522, 0.1854, 0.7325], ["Ti", 0.6712, 0.6285, 0.9396], ["Ti", 0.3991, 0.4452, 0.881], ["O", 0.3479, 0.9412, 0.9037], ["O", 0.7938, 0.8026, 0.9147], ["O", 0.6701, 0.6539, 0.7057], ["Ti", 0.687, 0.7228, 0.8756], ["O", 0.4901, 0.8638, 0.8355], ["O", 0.1609, 0.602, 0.7703], ["O", 0.1912, 0.8504, 0.9595], ["O", 0.5664, 0.4723, 0.7863], ["O", 0.9586, 0.3251, 0.7086], ["O", 0.4328, 0.2345, 0.7205], ["Si", 0.8239, 0.658, 0.695], ["Ti", 0.9257, 0.8829, 0.8353], ["O", 0.4262, 0.3554, 0.8492], ["O", 0.685, 0.9568, 0.7993], ["Ti", 0.6797, 0.0171, 0.6865], ["O", 0.4055, 0.0997, 0.8368], ["N", 0.2331, 0.7501, 0.8572], ["Ti", 0.2486, 0.7718, 0.7507], ["O", 0.0238, 0.8248, 0.8591], ["O", 0.8339, 0.6753, 0.6582], ["O", 0.0266, 0.0263, 0.6565], ["O", 0.3081, 0.1752, 0.9631], ["O", 0.5157, 0.8312, 0.7002], ["Si", 0.6865, 0.1972, 0.9495], ["O", 0.817, 0.6441, 0.9631], ["Ti", 0.977, 0.8458, 0.7538], ["O", 0.7432, 0.2482, 0.916], ["O", 0.1494, 0.1842, 0.7064], ["O", 0.496, 0.0006, 0.6569], ["Ti", 0.1845, 0.1671, 0.933]]}, "structure_after_r2scan": {"lattice_angstrom": [[9.228, 5.328, 0.0], [-9.228, 5.328, 0.0], [0.0, 0.0, 44.22]], "sites_fractional": [["Si", 0.9955, 0.4942, 0.6202], ["Si", 0.1704, 0.8307, 0.6207], ["Si", 0.0043, 0.0016, 0.6196], ["Si", 0.1673, 0.3302, 0.6188], ["Si", 0.3354, 0.6653, 0.62], ["Si", 0.3338, 0.1656, 0.6203], ["Si", 0.4996, 0.5022, 0.6196], ["Si", 0.6688, 0.8333, 0.6183], ["Si", 0.5, 0.9999, 0.6193], ["Si", 0.6631, 0.3298, 0.6206], ["Si", 0.8339, 0.6663, 0.6211], ["Si", 0.8309, 0.1649, 0.6197], ["C", 0.1657, 0.6621, 0.6065], ["C", 0.3338, 0.9992, 0.6057], ["C", 0.1686, 0.1655, 0.6043], ["C", 0.3324, 0.499, 0.6054], ["C", 0.501, 0.8333, 0.6054], ["C", 0.4996, 0.3341, 0.6065], ["C", 0.6687, 0.6668, 0.6055], ["C", 0.8355, 0.9999, 0.606], ["C", 0.6658, 0.1659, 0.6052], ["C", 0.8306, 0.4985, 0.6064], ["C", 0.002, 0.8321, 0.6071], ["C", 0.9995, 0.3304, 0.6059], ["Si", 0.1663, 0.6655, 0.5633], ["Si", 0.3332, 0.0, 0.563], ["Si", 0.1673, 0.1663, 0.5624], ["Si", 0.3329, 0.4998, 0.5628], ["Si", 0.5, 0.8334, 0.5628], ["Si", 0.4998, 0.3334, 0.5632], ["Si", 0.6672, 0.6665, 0.5628], ["Si", 0.8339, 0.0002, 0.5629], ["Si", 0.6663, 0.1666, 0.5628], ["Si", 0.8324, 0.4996, 0.5634], ["Si", 0.0005, 0.833, 0.5635], ["Si", 0.9998, 0.3327, 0.563], ["C", 0.1667, 0.5, 0.5487], ["C", 0.3333, 0.8333, 0.5487], ["C", 0.1667, 1.0, 0.5487], ["C", 0.3333, 0.3333, 0.5487], ["C", 0.5, 0.6667, 0.5487], ["C", 0.5, 0.1667, 0.5487], ["C", 0.6667, 0.5, 0.5487], ["C", 0.8333, 0.8333, 0.5487], ["C", 0.6667, 1.0, 0.5487], ["C", 0.8333, 0.3333, 0.5487], ["C", 0.0, 0.6667, 0.5487], ["C", 0.0, 0.1667, 0.5487], ["Si", 0.1667, 0.5, 0.5058], ["Si", 0.3333, 0.8333, 0.5058], ["Si", 0.1667, 1.0, 0.5058], ["Si", 0.3333, 0.3333, 0.5058], ["Si", 0.5, 0.6667, 0.5058], ["Si", 0.5, 0.1667, 0.5058], ["Si", 0.6667, 0.5, 0.5058], ["Si", 0.8333, 0.8333, 0.5058], ["Si", 0.6667, 1.0, 0.5058], ["Si", 0.8333, 0.3333, 0.5058], ["Si", 0.0, 0.6667, 0.5058], ["Si", 0.0, 0.1667, 0.5058], ["C", 0.1667, 0.6667, 0.4916], ["C", 0.3333, 0.0, 0.4916], ["C", 0.1667, 0.1667, 0.4916], ["C", 0.3333, 0.5, 0.4916], ["C", 0.5, 0.8333, 0.4916], ["C", 0.5, 0.3333, 0.4916], ["C", 0.6667, 0.6667, 0.4916], ["C", 0.8333, 0.0, 0.4916], ["C", 0.6667, 0.1667, 0.4916], ["C", 0.8333, 0.5, 0.4916], ["C", 0.0, 0.8333, 0.4916], ["C", 0.0, 0.3333, 0.4916], ["Si", 0.1667, 0.6667, 0.4489], ["Si", 0.3333, 0.0, 0.4489], ["Si", 0.1667, 0.1667, 0.4489], ["Si", 0.3333, 0.5, 0.4489], ["Si", 0.5, 0.8333, 0.4489], ["Si", 0.5, 0.3333, 0.4489], ["Si", 0.6667, 0.6667, 0.4489], ["Si", 0.8333, 0.0, 0.4489], ["Si", 0.6667, 0.1667, 0.4489], ["Si", 0.8333, 0.5, 0.4489], ["Si", 0.0, 0.8333, 0.4489], ["Si", 0.0, 0.3333, 0.4489], ["C", 1.0, 0.5, 0.4348], ["C", 0.1667, 0.8333, 0.4348], ["C", 0.0, 0.0, 0.4348], ["C", 0.1667, 0.3333, 0.4348], ["C", 0.3333, 0.6667, 0.4348], ["C", 0.3333, 0.1667, 0.4348], ["C", 0.5, 0.5, 0.4348], ["C", 0.6667, 0.8333, 0.4348], ["C", 0.5, 1.0, 0.4348], ["C", 0.6667, 0.3333, 0.4348], ["C", 0.8333, 0.6667, 0.4348], ["C", 0.8333, 0.1667, 0.4348], ["Si", 1.0, 0.5, 0.392], ["Si", 0.1667, 0.8333, 0.392], ["Si", 0.0, 0.0, 0.392], ["Si", 0.1667, 0.3333, 0.392], ["Si", 0.3333, 0.6667, 0.392], ["Si", 0.3333, 0.1667, 0.392], ["Si", 0.5, 0.5, 0.392], ["Si", 0.6667, 0.8333, 0.392], ["Si", 0.5, 1.0, 0.392], ["Si", 0.6667, 0.3333, 0.392], ["Si", 0.8333, 0.6667, 0.392], ["Si", 0.8333, 0.1667, 0.392], ["C", 0.1667, 0.6667, 0.3777], ["C", 0.3333, 0.0, 0.3777], ["C", 0.1667, 0.1667, 0.3777], ["C", 0.3333, 0.5, 0.3777], ["C", 0.5, 0.8333, 0.3777], ["C", 0.5, 0.3333, 0.3777], ["C", 0.6667, 0.6667, 0.3777], ["C", 0.8333, 0.0, 0.3777], ["C", 0.6667, 0.1667, 0.3777], ["C", 0.8333, 0.5, 0.3777], ["C", 0.0, 0.8333, 0.3777], ["C", 0.0, 0.3333, 0.3777], ["H", 0.1667, 0.6667, 0.3535], ["H", 0.3333, 0.0, 0.3535], ["H", 0.1667, 0.1667, 0.3535], ["H", 0.3333, 0.5, 0.3535], ["H", 0.5, 0.8333, 0.3535], ["H", 0.5, 0.3333, 0.3535], ["H", 0.6667, 0.6667, 0.3535], ["H", 0.8333, 0.0, 0.3535], ["H", 0.6667, 0.1667, 0.3535], ["H", 0.8333, 0.5, 0.3535], ["H", 0.0, 0.8333, 0.3535], ["H", 0.0, 0.3333, 0.3535], ["Si", 0.9985, 0.4998, 0.0022], ["Si", 0.1711, 0.837, 0.9971], ["Si", 0.9978, 0.0037, 0.9973], ["Si", 0.1638, 0.3315, 0.0016], ["Si", 0.3244, 0.659, 0.9973], ["Si", 0.329, 0.168, 0.9993], ["Si", 0.5001, 0.5027, 0.0007], ["Si", 0.67, 0.8332, 0.9996], ["Si", 0.5057, 0.0074, 0.998], ["Si", 0.6649, 0.3334, 0.0016], ["Si", 0.8335, 0.6641, 0.0006], ["Si", 0.8325, 0.1709, 0.0024], ["C", 0.167, 0.6702, 0.0136], ["C", 0.3358, 0.0026, 0.0123], ["C", 0.1632, 0.1654, 0.0143], ["C", 0.3323, 0.5001, 0.014], ["C", 0.4974, 0.8313, 0.0099], ["C", 0.4976, 0.3343, 0.0137], ["C", 0.6681, 0.668, 0.0147], ["C", 0.8318, 0.001, 0.0139], ["C", 0.6651, 0.1676, 0.0161], ["C", 0.8323, 0.4995, 0.015], ["C", 0.0019, 0.8356, 0.0116], ["C", 0.0003, 0.3342, 0.016], ["Si", 0.1673, 0.668, 0.0565], ["Si", 0.334, 0.0004, 0.0559], ["Si", 0.1655, 0.1659, 0.0568], ["Si", 0.3331, 0.5002, 0.0568], ["Si", 0.499, 0.8326, 0.0556], ["Si", 0.4991, 0.3331, 0.0568], ["Si", 0.6671, 0.6671, 0.0571], ["Si", 0.8332, 0.9998, 0.0567], ["Si", 0.6658, 0.1664, 0.0577], ["Si", 0.8332, 0.4998, 0.0574], ["Si", 0.0008, 0.834, 0.0558], ["Si", 0.0, 0.3332, 0.0578], ["C", 0.1667, 0.5, 0.0711], ["C", 0.3333, 0.8333, 0.0711], ["C", 0.1667, 1.0, 0.0711], ["C", 0.3333, 0.3333, 0.0711], ["C", 0.5, 0.6667, 0.0711], ["C", 0.5, 0.1667, 0.0711], ["C", 0.6667, 0.5, 0.0711], ["C", 0.8333, 0.8333, 0.0711], ["C", 0.6667, 1.0, 0.0711], ["C", 0.8333, 0.3333, 0.0711], ["C", 0.0, 0.6667, 0.0711], ["C", 0.0, 0.1667, 0.0711], ["Si", 0.1667, 0.5, 0.1139], ["Si", 0.3333, 0.8333, 0.1139], ["Si", 0.1667, 1.0, 0.1139], ["Si", 0.3333, 0.3333, 0.1139], ["Si", 0.5, 0.6667, 0.1139], ["Si", 0.5, 0.1667, 0.1139], ["Si", 0.6667, 0.5, 0.1139], ["Si", 0.8333, 0.8333, 0.1139], ["Si", 0.6667, 1.0, 0.1139], ["Si", 0.8333, 0.3333, 0.1139], ["Si", 0.0, 0.6667, 0.1139], ["Si", 0.0, 0.1667, 0.1139], ["C", 0.1667, 0.6667, 0.1281], ["C", 0.3333, 0.0, 0.1281], ["C", 0.1667, 0.1667, 0.1281], ["C", 0.3333, 0.5, 0.1281], ["C", 0.5, 0.8333, 0.1281], ["C", 0.5, 0.3333, 0.1281], ["C", 0.6667, 0.6667, 0.1281], ["C", 0.8333, 0.0, 0.1281], ["C", 0.6667, 0.1667, 0.1281], ["C", 0.8333, 0.5, 0.1281], ["C", 0.0, 0.8333, 0.1281], ["C", 0.0, 0.3333, 0.1281], ["Si", 0.1667, 0.6667, 0.1708], ["Si", 0.3333, 0.0, 0.1708], ["Si", 0.1667, 0.1667, 0.1708], ["Si", 0.3333, 0.5, 0.1708], ["Si", 0.5, 0.8333, 0.1708], ["Si", 0.5, 0.3333, 0.1708], ["Si", 0.6667, 0.6667, 0.1708], ["Si", 0.8333, 0.0, 0.1708], ["Si", 0.6667, 0.1667, 0.1708], ["Si", 0.8333, 0.5, 0.1708], ["Si", 0.0, 0.8333, 0.1708], ["Si", 0.0, 0.3333, 0.1708], ["C", 1.0, 0.5, 0.1849], ["C", 0.1667, 0.8333, 0.1849], ["C", 0.0, 0.0, 0.1849], ["C", 0.1667, 0.3333, 0.1849], ["C", 0.3333, 0.6667, 0.1849], ["C", 0.3333, 0.1667, 0.1849], ["C", 0.5, 0.5, 0.1849], ["C", 0.6667, 0.8333, 0.1849], ["C", 0.5, 1.0, 0.1849], ["C", 0.6667, 0.3333, 0.1849], ["C", 0.8333, 0.6667, 0.1849], ["C", 0.8333, 0.1667, 0.1849], ["Si", 1.0, 0.5, 0.2278], ["Si", 0.1667, 0.8333, 0.2278], ["Si", 0.0, 0.0, 0.2278], ["Si", 0.1667, 0.3333, 0.2278], ["Si", 0.3333, 0.6667, 0.2278], ["Si", 0.3333, 0.1667, 0.2278], ["Si", 0.5, 0.5, 0.2278], ["Si", 0.6667, 0.8333, 0.2278], ["Si", 0.5, 1.0, 0.2278], ["Si", 0.6667, 0.3333, 0.2278], ["Si", 0.8333, 0.6667, 0.2278], ["Si", 0.8333, 0.1667, 0.2278], ["C", 0.1667, 0.6667, 0.242], ["C", 0.3333, 0.0, 0.242], ["C", 0.1667, 0.1667, 0.242], ["C", 0.3333, 0.5, 0.242], ["C", 0.5, 0.8333, 0.242], ["C", 0.5, 0.3333, 0.242], ["C", 0.6667, 0.6667, 0.242], ["C", 0.8333, 0.0, 0.242], ["C", 0.6667, 0.1667, 0.242], ["C", 0.8333, 0.5, 0.242], ["C", 0.0, 0.8333, 0.242], ["C", 0.0, 0.3333, 0.242], ["H", 0.1667, 0.6667, 0.2662], ["H", 0.3333, 0.0, 0.2662], ["H", 0.1667, 0.1667, 0.2662], ["H", 0.3333, 0.5, 0.2662], ["H", 0.5, 0.8333, 0.2662], ["H", 0.5, 0.3333, 0.2662], ["H", 0.6667, 0.6667, 0.2662], ["H", 0.8333, 0.0, 0.2662], ["H", 0.6667, 0.1667, 0.2662], ["H", 0.8333, 0.5, 0.2662], ["H", 0.0, 0.8333, 0.2662], ["H", 0.0, 0.3333, 0.2662], ["O", 0.3576, 0.6783, 0.6573], ["Ti", 0.4052, 0.9454, 0.8639], ["O", 0.8132, 0.159, 0.6566], ["Ti", 0.4784, 0.1594, 0.6858], ["O", 0.6774, 0.3775, 0.8305], ["Ti", 0.4993, 0.7928, 0.792], ["O", 0.0647, 0.1848, 0.8902], ["O", 0.9511, 0.7878, 0.7127], ["O", 0.153, 0.3379, 0.964], ["O", 0.732, 0.1758, 0.8191], ["O", 0.5426, 0.1763, 0.778], ["O", 0.4182, 0.4755, 0.7304], ["Ti", 0.665, 0.0969, 0.7809], ["O", 0.7836, 0.9001, 0.8575], ["O", 0.3745, 0.9837, 0.7088], ["O", 0.6003, 0.0303, 0.8738], ["Ti", 0.6965, 0.0101, 0.8434], ["Ti", 0.5385, 0.6832, 0.6809], ["O", 0.6206, 0.537, 0.902], ["O", 0.813, 0.4985, 0.7031], ["O", 0.2853, 0.618, 0.9604], ["O", 0.2217, 0.6944, 0.712], ["N", 0.9904, 0.0196, 0.9587], ["O", 0.753, 0.6586, 0.8416], ["O", 0.3546, 0.6024, 0.809], ["O", 0.6615, 0.1668, 0.702], ["O", 0.0683, 0.4126, 0.9165], ["O", 0.2159, 0.3104, 0.8143], ["Si", 0.0739, 0.6919, 0.872], ["O", 0.9855, 0.0098, 0.7592], ["O", 0.5032, 0.5301, 0.6561], ["N", 0.1773, 0.8839, 0.7572], ["O", 0.0301, 0.379, 0.8189], ["O", 0.8933, 0.2363, 0.8627], ["O", 0.3276, 0.3178, 0.9126], ["Ti", 0.3404, 0.6371, 0.8503], ["O", 0.1547, 0.9952, 0.9152], ["O", 0.5142, 0.5217, 0.9636], ["O", 0.1925, 0.8233, 0.6571], ["Ti", 0.2955, 0.2881, 0.7357], ["O", 0.5739, 0.7121, 0.7652], ["Si", 0.836, 0.9351, 0.9385], ["Ti", 0.3251, 0.8169, 0.683], ["O", 0.9294, 0.7943, 0.7996], ["O", 0.8218, 0.0219, 0.7092], ["O", 0.9697, 0.4709, 0.6565], ["O", 0.811, 0.0409, 0.9174], ["Ti", 0.5993, 0.5746, 0.7512], ["O", 0.5069, 0.6555, 0.8727], ["Ti", 0.837, 0.3557, 0.6852], ["Ti", 0.1286, 0.1508, 0.7878], ["Ti", 0.3776, 0.0661, 0.7523], ["O", 0.8238, 0.1801, 0.7589], ["O", 0.0063, 0.4911, 0.9656], ["Ti", 0.8638, 0.388, 0.8334], ["O", 0.8979, 0.5122, 0.8011], ["O", 0.0293, 0.068, 0.8277], ["O", 0.6686, 0.8355, 0.6563], ["Si", 0.1986, 0.8727, 0.9234], ["O", 0.8212, 0.1862, 0.9659], ["N", 0.1367, 0.2967, 0.7596], ["N", 0.4441, 0.8988, 0.7678], ["O", 0.7973, 0.6414, 0.7593], ["Ti", 0.4915, 0.2653, 0.8187], ["N", 0.3263, 0.165, 0.66], ["O", 0.0817, 0.7167, 0.9087], ["N", 0.2494, 0.4469, 0.8654], ["O", 0.9482, 0.5286, 0.8629], ["O", 0.6655, 0.3228, 0.9647], ["Ti", 0.9093, 0.2317, 0.9041], ["O", 0.1731, 0.3115, 0.6556], ["Ti", 0.1753, 0.4437, 0.791], ["O", 0.6489, 0.3102, 0.6578], ["O", 0.695, 0.8256, 0.9618], ["Ti", 0.0899, 0.2643, 0.8516], ["Si", 0.1702, 0.1681, 0.6703], ["O", 0.5405, 0.0422, 0.9612], ["Ti", 0.7728, 0.5766, 0.8017], ["N", 0.2996, 0.1753, 0.7716], ["Si", 0.1326, 0.4719, 0.9492], ["Ti", 0.957, 0.182, 0.7319], ["Ti", 0.673, 0.6205, 0.9402], ["Ti", 0.4107, 0.4321, 0.8812], ["O", 0.349, 0.9356, 0.9042], ["O", 0.7945, 0.7954, 0.9151], ["O", 0.6704, 0.6493, 0.7058], ["Ti", 0.6957, 0.709, 0.8758], ["O", 0.4948, 0.8507, 0.8357], ["O", 0.1629, 0.5888, 0.771], ["O", 0.1927, 0.8462, 0.96], ["O", 0.5764, 0.463, 0.7868], ["O", 0.9592, 0.3208, 0.7089], ["O", 0.4347, 0.2277, 0.721], ["Si", 0.8231, 0.6526, 0.6946], ["Ti", 0.9347, 0.8717, 0.8357], ["O", 0.4309, 0.3389, 0.8491], ["O", 0.6874, 0.9447, 0.7992], ["Ti", 0.6837, 0.0159, 0.6863], ["O", 0.4141, 0.0851, 0.837], ["N", 0.2414, 0.7373, 0.8586], ["Ti", 0.2491, 0.7574, 0.7512], ["O", 0.0348, 0.8151, 0.8592], ["O", 0.8332, 0.6722, 0.658], ["O", 0.0271, 0.025, 0.6565], ["O", 0.3044, 0.1687, 0.9629], ["O", 0.5197, 0.8316, 0.7002], ["Si", 0.6854, 0.1936, 0.9494], ["O", 0.8201, 0.6426, 0.9634], ["Ti", 0.981, 0.8375, 0.7534], ["O", 0.7426, 0.2416, 0.9157], ["O", 0.1499, 0.1808, 0.7065], ["O", 0.4963, 0.9995, 0.6571], ["Ti", 0.1815, 0.157, 0.9324]]}, "definitions": "The barrier for holes is the channel's valence edge less the insulator's, and that for electrons is the insulator's conduction edge less the channel's. By our own rule, the glass's valence edge passes over one filled level for every 20 anions, which in oxides usually puts it 0.2 to 0.7 eV under the highest, and with nitrogen can put it further. Its conduction edge passes over up to as many empty levels that are spread over fewer than ten atoms.", "run_times": ["r²SCAN and HSE06 on the channel's crystal (8 atoms): 8 s on 16 vCPUs (Intel Xeon).", "melt, quench and vibrations of the glass with PET-MAD, 6 runs (102 atoms): 1,655 to 2,467 s each on 4 vCPUs (AMD EPYC).", "r²SCAN relaxation of the glass in the DFT code, 6 runs (102 atoms): 143 to 379 s each on 16 vCPUs (AMD EPYC, Intel Xeon).", "levels of the glass in the DFT code, once with HSE06 and twice with dielectric-dependent PBE0, 6 runs (102 atoms): 258 to 703 s each on 16 vCPUs (AMD EPYC, Intel Xeon).", "melt and quench of the insulator on the channel with PET-MAD, 10 runs (281 atoms): 1,160 to 2,213 s each on 16 vCPUs (AMD EPYC).", "r²SCAN relaxation of the stack in the DFT code, 10 runs (377 atoms): 191 to 463 s each on 16 vCPUs (AMD EPYC, Intel Xeon)."]}